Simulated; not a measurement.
{"formula": "K2Pu3O8(SeO3)2", "space_group": "P-1", "property": "orbital make-up of the electronic states", "method": {"name": "r²SCAN+U (U = 1 eV on Pu), with Löwdin's projections of the states", "program": "dft", "known_error": "We haven't tested it with a U on an f shell, and without a U another choice of orbitals often changes a share by 10 to 60% of itself, and typically moves a centre by 0.1 eV, or by 0.3 for an early metal's d and 0.7 for a metal's p."}, "notes": ["The DFT code projects the states on free atoms' orbitals, made orthogonal by Löwdin's method, and our own script averages over energy, so counts and shares are approximate.", "A shell's centre is the mean energy of the middle 80% of its filled states, over all its element's atoms, and its marks are the means around their 10% and 90% points. Its count includes its share of the bonds, so a formally empty shell has one too.", "What a shell has below the lowest energy that is counted, as in the 2s bands of N, O and F, is left out, so its count can be short.", "Energies are from the valence-band top, and states are counted down to −12 eV, or −17 for K 3p. A shell may have gaps between its marks, so its centre is a mean and needn't be a level. Weight in a distant band can pull a mark far out, and the centre too.", "The U lowers the filled states of the shell that it acts on and raises the empty ones, so these figures depend on its size.", "In reality the 5f states of Pu are much changed by spin–orbit coupling and by correlation, which are left out, so their figures are only a rough guide.", "The shares of the highest filled and the lowest empty state are means over any states that are degenerate with them. Those within 0.3 eV can differ, since a flatter band nearby can outweigh that state.", "The rest of the states lies in shells that aren't named, such as most elements' outer s, or in no orbital, as between the atoms. Most metals' empty p shells aren't projected on, so their neighbours' counts and shares take in part of that weight.", "The d shell of Pu is wide enough to take in part of the neighbours' states, so its weight in the filled states can be too high.", "These states are calculated without spin–orbit coupling, which would split Se 4p.", "The remaining notes are on the crystal's structure and ground state.", "r²SCAN+U can choose the wrong magnetic order, or give one to a crystal that really has none."], "caution": "The crystal's structure or ground state is in some doubt; see the notes after the results.", "values": {"filled_shells": {"K 3p": {"electrons_per_atom": 6.0, "centre_eV": -11.67, "lower_mark_eV": -11.8, "upper_mark_eV": -11.6}, "Pu 6d": {"electrons_per_atom": 1.6, "centre_eV": -3.72, "lower_mark_eV": -5.5, "upper_mark_eV": -2.1}, "Pu 5f": {"electrons_per_atom": 4.8, "centre_eV": -2.05, "lower_mark_eV": -3.3, "upper_mark_eV": -0.6}, "Se 4p": {"electrons_per_atom": 2.1, "centre_eV": -4.85, "lower_mark_eV": -6.2, "upper_mark_eV": -1.2}, "O 2p": {"electrons_per_atom": 4.5, "centre_eV": -2.73, "lower_mark_eV": -5.0, "upper_mark_eV": -0.8}}, "shares_within_0.3_eV_of_the_valence_band_top_percent": {"O 2p": 58, "Pu 5f": 36, "Se 4p": 1, "Pu 6d": 1, "the rest": 4}, "shares_within_0.3_eV_of_the_conduction_band_bottom_percent": {"Pu 5f": 91, "O 2p": 7, "the rest": 2}, "shares_of_the_highest_filled_state_percent": {"O 2p": 66, "Pu 5f": 24, "Se 4p": 3, "the rest": 6}, "shares_of_the_lowest_empty_state_percent": {"Pu 5f": 94, "O 2p": 4, "the rest": 1}, "other_spins_edge_below_the_valence_band_top_eV": 0.26, "other_spins_edge_above_the_conduction_band_bottom_eV": 0.48, "top_and_bottom_have_opposite_spins": false}, "structure": {"cell": {"a": 6.959, "b": 6.82, "c": 8.186, "alpha": 105.36, "beta": 101.18, "gamma": 101.89}, "sites": [["K", "2i", 0.2827, 0.6313, 0.1648], ["Pu", "1a", 0, 0, 0], ["Pu", "2i", 0.407, 0.8153, 0.7733], ["Se", "2i", 0.1549, 0.3128, 0.4386], ["O", "2i", 0.042, 0.7098, 0.734], ["O", "2i", 0.0655, 0.2209, 0.9255], ["O", "2i", 0.2854, 0.568, 0.483], ["O", "2i", 0.3118, 0.9626, 0.0151], ["O", "2i", 0.2748, 0.173, 0.308], ["O", "2i", 0.3796, 0.0226, 0.6878], ["O", "2i", 0.4295, 0.602, 0.8535]], "relaxed_in": "r²SCAN+U (U = 1 eV on Pu)", "starting_structure": "a guess, made by putting other elements into another crystal's structure, and relaxing or resizing it with learned potentials"}, "ground_state": {"method": "r²SCAN+U", "program": "dft", "energy_above_hull_meV_per_atom": 42, "magnetic_order": "ferromagnetic", "kind_of_order_is_decided_in_this_method": false}, "notes_on_the_results": {"notes": ["The highest energy at which K 3p holds most of the states is −11.49 eV, and the next band begins 0.70 eV above that.", "The remaining notes are on the crystal's structure and ground state.", "The crystal's relaxation moved far from the starting structure.", "The ground state's moments on plutonium are the spins alone, without the orbital moments that spin–orbit coupling brings. The real moments on plutonium, and their order, may be quite different, or they may vanish.", "The magnetic order is undecided, since the lowest states are too close to rank with confidence.", "The electrons with a U may settle in several states, and this is the lowest that a search found in this cell."]}, "run_times": {"this_property": ["r²SCAN+U single point with density of states (21 atoms, 4×4×4 k-mesh, 648-point k-mesh for the density of states, spin-polarised): 6.2 min on 16 vCPUs (Intel Xeon)."]}}